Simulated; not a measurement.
{"formula": "Li4CoCrO6", "space_group": "C2", "property": "effective masses", "method": {"name": "r²SCAN+U without spin–orbit coupling or phonons, as the bare bands' conductivity masses, averaged over each edge's carriers at 300 K", "program": "The DFT code and BoltzTraP2 26.3.1"}, "notes": ["A carrier's mass is the harmonic mean over directions.", "The distance to the next band is the least at one k-point, among the states within 0.1 eV of the edge.", "A density-of-states mass is that of one band with both spins which would hold as many carriers.", "The moments are held in their order, which a real crystal may have lost at 300 K. Another order, even of nearly the same energy, can halve or double a heavy mass.", "These masses can depend strongly on the U, and with the same U two codes differed by a quarter in one of our tests. Real carriers in such a crystal may hop as small polarons, which are left out.", "Coordinates of k are in the reciprocal axes of the conventional cell.", "The remaining notes are on the crystal's structure and ground state.", "In our tests on oxides, the gap in r²SCAN with a U missed measured ones by 0.5 eV on average, and was about as often too wide as too narrow.", "r²SCAN+U can choose the wrong magnetic order, or give one to a crystal that really has none."], "caution": "Some of these results are doubtful; see the notes after them.", "values": {"electron_mass_mₑ": 4.3, "electron_masses_by_direction_mₑ": {"along b": 3.2, "at 7° from the normal to the bc plane": 3.9, "at 7° from c": 7.5}, "electron_density_of_states_mass_mₑ": 2.4, "effective_density_of_conduction_states_at_300_K_per_cm3": 9.1e+19, "conduction_bottom_at": "zone-boundary point k = (0, 1, 0)", "distance_to_the_next_conduction_band_of_its_spin_eV": 0.7, "distance_to_the_conduction_bottom_of_the_other_spin_eV": 0.5, "hole_mass_mₑ": 2.5, "hole_masses_by_direction_mₑ": {"at 4° from a": 1.6, "along b": 3.0, "at 4° from the normal to the ab plane": 4.3}, "hole_density_of_states_mass_mₑ": 1.6, "effective_density_of_valence_states_at_300_K_per_cm3": 5.1e+19, "valence_top_at": "zone-boundary point k = (0, 1, 0)", "distance_to_the_next_valence_band_of_its_spin_eV": 0.43, "distance_to_the_valence_top_of_the_other_spin_eV": 0.63}, "structure": {"cell": {"a": 4.949, "b": 8.425, "c": 5.008, "beta": 110.14}, "sites": [["Li", "2a", 0, 0, 0], ["Li", "2a", 0, 0.3183, 0], ["Li", "2a", 0, 0.655, 0], ["Li", "2b", 0, 0.1637, 0.5], ["Co", "2b", 0, 0.4907, 0.5], ["Cr", "2b", 0, 0.8341, 0.5], ["O", "4c", 0.2177, 0.658, 0.7249], ["O", "4c", 0.2461, 0.3411, 0.7273], ["O", "4c", 0.2459, 0.4788, 0.2761]], "relaxed_in": "r²SCAN+U (U = 2.3 eV on Co and 1 eV on Cr)", "starting_structure": "a calculated one from the Open Quantum Materials Database"}, "ground_state": {"method": "r²SCAN+U", "program": "dft", "energy_above_hull_meV_per_atom": 61, "magnetic_order": "ferromagnetic", "kind_of_order_is_decided_in_this_method": false}, "notes_on_the_results": {"notes": ["The gap of these bands, 0.71 eV, is well under HSE06's, 2.36, but HSE06 can overstate the gaps of such compounds, so either may be the nearer.", "The remaining notes are on the crystal's structure and ground state.", "The magnetic order is undecided, since the lowest states are too close to rank with confidence."], "on_the_method": {"known_error": "We have no test on magnets or on bands as narrow as its electrons', whose masses depend strongly on the functional and the U, and whose real carriers often hop as small polarons."}}, "run_times": {"this_property": ["r²SCAN+U single point with band energies, 5 runs (12 atoms, 448 k-points, spin-polarised): from 19 s to 45 s (both of those: bands at 320 k-points) on 16 vCPUs, summing to 2.4 min.", "BoltzTraP2, band interpolation and Boltzmann transport (12 atoms, 4 bands, 457 irreducible k-points): 9 s on 4 vCPUs (AMD EPYC).", "Together these used 39 vCPU-minutes."]}}